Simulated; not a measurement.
{"formula": "LaRu2GaC", "space_group": "Cmcm", "property": "Bader charges", "method": {"name": "r²SCAN, with Bader's analysis of the density", "program": "our DFT code", "known_error": "In our tests on over 100 crystals, our DFT code's and VASP's mean charges of an element differed by 0.01 e in the median, and by about 0.3 e at most, in perchlorates, where our DFT code's match a calculation with all the electrons."}, "notes": ["A Bader charge is not an oxidation state: in a salt it's usually smaller, and in an alloy it also counts how the atoms share the space.", "Our own script averages the atoms' charges, and gives any maximum of the density on a bond between two like atoms of a non-metal or metalloid to those atoms.", "Electrons between the atoms, as in an electride, count as an atom's unless the density has a maximum there."], "values": {"mean_charges_e": {"La": 1.65, "Ru": -0.32, "Ga": 0.02, "C": -1.03}, "mean_basin_volumes_Å3": {"La": 19.9, "Ru": 18.5, "Ga": 14.7, "C": 12.1}}, "structure": {"cell": {"a": 4.134, "b": 11.117, "c": 7.283}, "sites": [["La", "4c", 0, 0.4483, 0.25], ["Ru", "8f", 0, 0.1629, 0.0593], ["Ga", "4c", 0, 0.7264, 0.25], ["C", "4a", 0, 0, 0]], "relaxed_in": "r²SCAN", "starting_structure": "a calculated one from the Alexandria database"}, "ground_state": {"method": "r²SCAN", "program": "our DFT code", "energy_above_hull_meV_per_atom": 0, "magnetic_order": "none"}, "run_times": {"this_property": ["Our DFT code, r²SCAN single point with Bader charges (10 atoms, 540 k-points): 36 s on 4 vCPUs (AMD EPYC)."]}}